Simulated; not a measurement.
{"series": "Loss of Et from BEtₙH₃₋ₙ as a radical, in the gas", "what_changes": "the number of Et ligands, n", "about": "These values are gathered from the members' own records, and the series may have further members that aren't given here. A pair of members is compared in the methods that have both. The methods disagree on it if two put it in opposite orders, each by more than any stated margin, and it's otherwise too close to tell if one is within that margin. Signs are counted likewise. A percentage is null where the mean size is within the margin. Agreement between methods doesn't show that they're right.", "quantities": [{"quantity": "the reaction's enthalpy at 298 K, in kJ/mol", "methods_and_checks": ["Single points, in Gaussian bases, on PBE0-D3(BJ) structures, with shared vibrational and spin–orbit terms. CCSD(T) is in a triple-zeta basis, with MP2's correction to quadruple zeta. A member may never have been made. The check that follows covers only the members that are marked as within it. On 36 measured main-group bond enthalpies (nearly all to H, halogens or alkyls, and none of them to Ga or In), ωB97M-V is off by a mean of 10 kJ/mol (3.1%), and passes the marks that were set beforehand."], "members": [{"member": "BH2Et", "ωB97M-V": 433.9, "PBE0-D3(BJ)": 417.3, "r²SCAN-D4": 396.8, "ωB97M(2)": 431.3, "CCSD(T)": 421.9}, {"member": "BHEt2", "ωB97M-V": 426.8, "PBE0-D3(BJ)": 407.9, "r²SCAN-D4": 387.6, "ωB97M(2)": 425.6, "CCSD(T)": 418.0}, {"member": "BEt3", "ωB97M-V": 423.4, "PBE0-D3(BJ)": 401.4, "r²SCAN-D4": 381.8, "ωB97M(2)": 422.0, "CCSD(T)": 415.5}], "agreement": {"margin": 4.0, "all methods": {"on_each_member's_sign": {"agree": 3, "disagree": 0}, "on_each_pair's_order": {"agree": 1, "disagree": 0, "too_close_to_tell": 2}}, "PBE0-D3(BJ) against ωB97M-V": {"on_each_member's_sign": {"agree": 3, "disagree": 0}, "on_each_pair's_order": {"agree": 2, "disagree": 0, "too_close_to_tell": 1}, "mean_difference": -19.2, "mean_absolute_difference_as_percent_of_the_mean_size": 4.5, "mean_absolute_difference_in_changes_between_members_as_percent_of_their_mean_size": 51.4}, "r²SCAN-D4 against ωB97M-V": {"on_each_member's_sign": {"agree": 3, "disagree": 0}, "on_each_pair's_order": {"agree": 2, "disagree": 0, "too_close_to_tell": 1}, "mean_difference": -39.3, "mean_absolute_difference_as_percent_of_the_mean_size": 9.2, "mean_absolute_difference_in_changes_between_members_as_percent_of_their_mean_size": 42.9}, "ωB97M(2) against ωB97M-V": {"on_each_member's_sign": {"agree": 3, "disagree": 0}, "on_each_pair's_order": {"agree": 2, "disagree": 0, "too_close_to_tell": 1}, "mean_difference": -1.73, "mean_absolute_difference_as_percent_of_the_mean_size": 0.4, "mean_absolute_difference_in_changes_between_members_as_percent_of_their_mean_size": 13.3}, "CCSD(T) against ωB97M-V": {"on_each_member's_sign": {"agree": 3, "disagree": 0}, "on_each_pair's_order": {"agree": 1, "disagree": 0, "too_close_to_tell": 2}, "mean_difference": -9.57, "mean_absolute_difference_as_percent_of_the_mean_size": 2.2, "mean_absolute_difference_in_changes_between_members_as_percent_of_their_mean_size": 39.0}}}, {"quantity": "the length of the bond that breaks, in Å", "methods_and_checks": ["Relaxed in PBE0-D3(BJ), in the DFT code. On 33 measured gas-phase bond lengths, PBE0-D3(BJ) is off by a mean of 0.009 Å (0.5%), and passes the marks that were set beforehand."], "members": [{"member": "BH2Et", "PBE0-D3(BJ)": 1.548}, {"member": "BHEt2", "PBE0-D3(BJ)": 1.561}, {"member": "BEt3", "PBE0-D3(BJ)": 1.572}]}]}